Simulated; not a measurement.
{"formula": "LaCoC2", "space_group": "Cc", "property": "phonon spectrum", "method": {"name": "harmonic phonons by finite displacements in r²SCAN", "program": "The DFT code for the forces and phonopy 4.13 for the interpolation, with our own scripts for the force constants and sums", "known_error": "In our tests on crystals that r²SCAN makes metals without moments, the entropy at 298 K was typically 2% from the measured one and at worst 13% too low (13 crystals), the highest optical frequency at Γ, without any longitudinal shift, typically 4% and at worst 14% (14), and the zone's boundary wasn't tested."}, "notes": ["The force constants are from frozen waves at 10 distinct wavevectors, on a superlattice that is at least 10 Å across.", "The electrons are smeared by 0.15 eV, which weakens any anomaly that comes from the Fermi surface.", "The sums over the modes are given whether or not the crystal survives to each temperature, and leave out anharmonicity, thermal expansion and the electrons' part.", "The k-points can move a metal's low modes far: in our tests a denser mesh raised one by half in one metal, and made a large imaginary one real in another.", "An instability that the Fermi surface causes between the calculated wavevectors could be missed, as could a weak one to a uniform strain.", "The Debye temperature is that of a Debye spectrum with the same mean frequency, and can lie far from the usual one, which rests on the sound waves.", "The dispersion's lines are in the reciprocal axes of the conventional cell, and run from Γ up to the wave that doubles the primitive cell. A point with * is interpolated, which is least sure for the lowest branches, and can make a real mode imaginary.", "Wavevectors q are in the reciprocal axes of the conventional cell."], "caution": "Some of these results are doubtful; see the notes after them.", "values": {"has_imaginary_modes": false, "highest_frequency_cm-1": 1346, "optical_frequencies_at_gamma_cm-1": [103, 104, 150, 155, 158, 164, 174, 175, 267, 385, 393, 454, 467, 480, 485, 504, 517, 559, 563, 1313, 1346], "frequencies_at_zone_boundary_cm-1": {"q = (0, 0, 1/2)": [63, 63, 72, 72, 125, 125, 150, 150, 176, 176, 233, 233, 391, 391, 466, 466, 479, 479, 507, 507, 562, 562, 1330, 1330], "q = (1/2, 1/2, 1/2)": [98, 106, 112, 121, 135, 142, 164, 176, 185, 196, 229, 260, 334, 409, 447, 460, 469, 484, 497, 522, 548, 556, 1318, 1338], "q = (1/2, 1/2, 0)": [98, 104, 109, 125, 134, 137, 166, 167, 181, 190, 242, 254, 335, 399, 444, 461, 472, 489, 511, 525, 542, 559, 1318, 1339], "q = (1, 0, 0)": [102, 118, 124, 128, 137, 137, 176, 181, 192, 199, 229, 241, 356, 374, 420, 426, 481, 482, 507, 515, 526, 547, 1330, 1332], "q = (1, 0, 1/2)": [113, 113, 126, 126, 137, 137, 178, 178, 196, 196, 239, 239, 365, 365, 438, 438, 460, 460, 510, 510, 539, 539, 1330, 1330]}, "dispersion_cm-1": {"(ζ, 0, 0)": {"ζ = 0": [0, 0, 0, 103, 104, 150, 155, 158, 164, 174, 175, 267, 385, 393, 454, 467, 480, 485, 504, 517, 559, 563, 1313, 1346], "ζ = 1/4*": [48, 51, 89, 108, 110, 147, 162, 166, 173, 180, 184, 264, 385, 390, 450, 463, 479, 484, 507, 518, 558, 559, 1316, 1343], "ζ = 1/2": [87, 88, 117, 120, 136, 140, 167, 177, 186, 201, 214, 248, 378, 383, 438, 454, 478, 480, 513, 518, 547, 556, 1323, 1336], "ζ = 3/4*": [102, 111, 126, 126, 138, 141, 177, 179, 192, 204, 230, 236, 363, 378, 425, 436, 479, 481, 512, 516, 533, 550, 1329, 1331], "ζ = 1": [102, 118, 124, 128, 137, 137, 176, 181, 192, 199, 229, 241, 356, 374, 420, 426, 481, 482, 507, 515, 526, 547, 1330, 1332]}, "(0, ζ, 0)": {"ζ = 0": [0, 0, 0, 103, 104, 150, 155, 158, 164, 174, 175, 267, 385, 393, 454, 467, 480, 485, 504, 517, 559, 563, 1313, 1346], "ζ = 1/4*": [45, 50, 86, 108, 112, 147, 159, 170, 173, 180, 183, 266, 381, 392, 448, 465, 476, 485, 507, 520, 558, 560, 1315, 1344], "ζ = 1/2": [83, 86, 117, 126, 132, 138, 159, 178, 195, 199, 206, 259, 372, 386, 436, 453, 476, 482, 507, 523, 549, 555, 1320, 1339], "ζ = 3/4*": [99, 110, 123, 130, 133, 147, 164, 179, 196, 207, 224, 246, 362, 377, 425, 434, 479, 483, 506, 519, 534, 550, 1326, 1335], "ζ = 1": [102, 118, 124, 128, 137, 137, 176, 181, 192, 199, 229, 241, 356, 374, 420, 426, 481, 482, 507, 515, 526, 547, 1330, 1332]}, "(0, 0, ζ)": {"ζ = 0": [0, 0, 0, 103, 104, 150, 155, 158, 164, 174, 175, 267, 385, 393, 454, 467, 480, 485, 504, 517, 559, 563, 1313, 1346], "ζ = 1/8*": [17, 17, 41, 101, 101, 149, 154, 156, 170, 174, 176, 265, 386, 393, 455, 467, 479, 484, 505, 515, 559, 563, 1314, 1345], "ζ = 1/4*": [34, 34, 76, 94, 94, 148, 152, 153, 175, 175, 188, 261, 387, 393, 459, 467, 478, 484, 506, 511, 560, 563, 1318, 1341], "ζ = 3/8*": [50, 51, 83, 83, 105, 139, 150, 151, 176, 176, 211, 250, 389, 392, 463, 467, 477, 482, 507, 508, 560, 563, 1324, 1336], "ζ = 1/2": [63, 63, 72, 72, 125, 125, 150, 150, 176, 176, 233, 233, 391, 391, 466, 466, 479, 479, 507, 507, 562, 562, 1330, 1330]}}, "density_of_states": {"bin_width_cm-1": 100, "percent_of_modes": [6, 35, 9, 8, 18, 17, 0, 0, 0, 0, 0, 0, 0, 8]}, "mean_frequency_cm-1": 386, "mean_frequency_by_element_cm-1": {"La": 125, "Co": 217, "C": 601}, "debye_temperature_of_the_mean_frequency_K": 740, "widest_gap_cm-1": 749, "branch_groups": [{"branches": 12, "range_cm-1": [0, 267], "kinetic_energy_percent": {"La": 49, "Co": 46}}, {"branches": 2, "range_cm-1": [334, 409], "kinetic_energy_percent": {"C": 94}}, {"branches": 4, "range_cm-1": [420, 489], "kinetic_energy_percent": {"C": 91}}, {"branches": 4, "range_cm-1": [497, 564], "kinetic_energy_percent": {"C": 97}}, {"branches": 2, "range_cm-1": [1313, 1346], "kinetic_energy_percent": {"C": 100}}], "zero_point_energy_meV_per_atom": 71.8, "vibrational_free_energy_meV_per_atom": {"50 K": 72, "100 K": 70, "200 K": 59, "298 K": 41, "600 K": -49, "1000 K": -223}, "vibrational_entropy_J_per_K_mol_atoms": {"50 K": 1.4, "100 K": 5.7, "200 K": 14.1, "298 K": 21.0, "600 K": 35.6, "1000 K": 47.6}, "isochoric_heat_capacity_J_per_K_mol_atoms": {"50 K": 3.6, "100 K": 8.9, "200 K": 15.5, "298 K": 18.8, "600 K": 22.6, "1000 K": 24.0}, "isochoric_specific_heat_at_298_K_J_per_g_K": 0.34, "mean_on_site_force_constant_N_per_m": {"La": 144, "Co": 193, "C": 336}, "rms_displacement_along_one_axis_at_298_K_Å": {"La": 0.067, "Co": 0.067, "C": 0.072}, "rms_displacement_along_one_axis_at_0_K_Å": {"La": 0.033, "Co": 0.039, "C": 0.055}, "rms_displacement_by_axis_at_298_K_Å": {"La": {"a": 0.067, "b": 0.067, "c": 0.068}, "Co": {"a": 0.069, "b": 0.069, "c": 0.062}, "C": {"a": 0.075, "b": 0.075, "c": 0.067}}}, "structure": {"cell": {"a": 5.464, "b": 5.465, "c": 7.403, "beta": 102.31}, "sites": [["La", "4a", 0, 0.075, 0], ["Co", "4a", 0.0582, 0.4271, 0.6934], ["C", "4a", 0.332, 0.1773, 0.7717], ["C", "4a", 0.4836, 0.0765, 0.9238]], "relaxed_in": "r²SCAN", "starting_structure": "a calculated one from the Materials Project"}, "ground_state": {"method": "r²SCAN", "program": "dft", "energy_above_hull_meV_per_atom": 0, "magnetic_order": "none"}, "notes_on_the_results": {"notes": ["The zone's boundary is listed only where a wave doubles the cell. The softest mode there has 68% of its kinetic energy on La and 24% on Co.", "It's calculated as a metal, without LO–TO splitting, so if the real crystal has a gap, the top of each band of modes may be too low.", "The remaining notes are on the crystal's structure and ground state.", "The ground state's bands, in r²SCAN, touch or overlap only slightly, and that functional can close a real gap."]}, "run_times": {"this_property": ["r²SCAN single point, 159 runs: from 17 s (8 atoms, 960 k-points) to 3.4 min (32 atoms, 240 k-points) on 16 vCPUs, summing to 3.2 h.", "phonopy, phonon spectrum and thermal properties from given force constants (8 atoms): 1 s on 4 vCPUs (AMD EPYC).", "phonopy, phonon density of states from given force constants (8 atoms): 2 s on 4 vCPUs (AMD EPYC).", "phonopy, phonon dispersion from given force constants (8 atoms): 2 s on 4 vCPUs (AMD EPYC).", "Together these used 51 vCPU-hours."]}}